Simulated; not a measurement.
{"formula": "V5Te8", "space_group": "P-3m1", "property": "relaxed structure and formation energy", "method": {"name": "r²SCAN+rVV10", "program": "dft"}, "notes": ["A learned potential took the relaxation's first steps, and DFT finished it. No distortion of lower symmetry was looked for, except any that an order of spins or orbitals brings, so the crystal may be unstable against one.", "The values with spin–orbit coupling rest on a further run, with no atom moved and the spins started along c. All the others leave it out.", "The hull is built from a list of measured and predicted phases of these elements, in the same method. Most of those were relaxed by a learned potential and then loosely by DFT, which in a few left the potential's cell as it was.", "In our tests the cohesive energies of 22 transition metals missed by 0.4 eV per atom on average, and a compound carries its elements' errors in proportion.", "The states at the Fermi level are averaged over about 0.1 eV.", "A label such as V1 counts that element's sites, in the structure's order.", "The formation energy is relative to bcc V and trigonal Te.", "r²SCAN+rVV10 can give a metal moments that are too large, or that the real one lacks, and can choose the wrong order.", "r²SCAN's large moments on V made several metals' volumes over 5% too large in our tests."], "values": {"formation_energy_eV_per_atom": -0.516, "energy_above_hull_meV_per_atom": 57, "cohesive_energy_eV_per_atom": 3.95, "band_gap_eV": 0.0, "states_at_fermi_level_per_eV_per_atom": 0.68, "unenhanced_sommerfeld_coefficient_mJ_per_K2_per_mol_of_atoms": 1.6, "density_g_per_cm3": 6.48, "volume_Å3_per_atom": 25.14, "magnetic_order": "ferromagnetic", "kind_of_order_is_decided_in_this_method": true, "net_moment_μB_per_formula_unit": 9.24, "formation_energy_with_spin_orbit_eV_per_atom": -0.513, "band_gap_with_spin_orbit_eV": 0.0, "states_at_fermi_level_with_spin_orbit_per_eV_per_atom": 0.71, "dimensions_of_bonding": 3, "is_polar": false, "nearest_neighbours_Å": {"V–Te": 2.74}, "neighbours": {"V1": "6 Te at 2.77 Å and 2 V at 3.13 Å [VTe₆ octahedron]", "V2": "6 Te at 2.74 Å and 2 V at 3.13 Å [VTe₆ octahedron]", "V3": "6 Te at 2.74 Å [VTe₆ octahedron]", "Te1": "3 V at 2.74 Å", "Te2": "4 V (3 at 2.74 and 1 at 2.77 Å)"}, "lowest_mixture_of_other_formulas": [{"formula": "V3Te4", "space_group": "C2/m", "share_of_atoms": 0.538, "formation_energy_eV_per_atom": -0.595, "structure_is_from": "the Materials Project"}, {"formula": "VTe2", "space_group": "Pa-3", "share_of_atoms": 0.462, "formation_energy_eV_per_atom": -0.547, "structure_is_by_analogy": true}], "energy_above_that_mixture_meV_per_atom": 57, "lower_form_from_the_search_of_magnetic_orders": {"space_group": "C2/m", "cell": {"a": 13.241, "b": 7.884, "c": 6.266, "beta": 90.1}, "sites": [["V", "2a", 0, 0, 0], ["V", "2b", 0, 0.5, 0], ["V", "2c", 0, 0, 0.5], ["V", "4e", 0.25, 0.25, 0], ["Te", "4i", 0.1701, 0, 0.746], ["Te", "4i", 0.3324, 0, 0.2518], ["Te", "8j", 0.0825, 0.2509, 0.2532]]}}, "structure": {"cell": {"a": 7.76, "c": 6.268}, "sites": [["V", "1a", 0, 0, 0], ["V", "1b", 0, 0, 0.5], ["V", "3e", 0.5, 0, 0], ["Te", "2d", "1/3", "2/3", 0.2515], ["Te", "6i", 0.1682, 0.8318, 0.7461]], "relaxed_in": "r²SCAN+rVV10", "before_relaxation": {"source": "a guess, made by putting other elements into another crystal's structure, and relaxing or resizing it with learned potentials", "space_group": "P-3m1", "cell": {"a": 7.786, "c": 6.411}, "sites": [["V", "1a", 0, 0, 0], ["V", "1b", 0, 0, 0.5], ["V", "3e", 0.5, 0, 0], ["Te", "2d", "1/3", "2/3", 0.2465], ["Te", "6i", 0.1667, 0.8333, 0.7497]]}}, "notes_on_the_results": {"notes": ["Through its 6 Te, V1 shares faces with 2 V, and edges with 6 V. Through its 6 Te, V2 shares faces with 2 V, and corners with 12 V (V–Te–V 131°). Through its 6 Te, V3 shares edges with 6 V, and corners with 4 V (V–Te–V 131°).", "The search of magnetic orders also led to another form, with space group C2/m and 25.16 Å³ per atom, which is 3 meV per atom lower. That form is ferromagnetic, with moments of up to 2.06 μB within atomic spheres.", "Neighbours in that form: V1 and V3 have 6 Te at 2.73 to 2.76 Å and 2 V at 3.13 Å [VTe₆ octahedron]. V2 and V4 have 6 Te at 2.72 to 2.75 Å [VTe₆ octahedron]. Te1 and Te3 have 4 V at 2.73 to 2.76 Å. Te2 has 3 V (1 at 2.72 and 2 at 2.75 Å).", "The other values and the later notes are of the crystal, and not of that form.", "Another structure of this formula, one from the Materials Project in space group C2/m, lies 40 meV per atom below the crystal. That structure has a formation energy of −0.555 eV per atom and 24.8 Å³ per atom, and is listed with 13 atoms in its primitive cell. On its own mesh of k-points, that structure's gap is zero in r²SCAN+rVV10 (a full calculation may find another magnetic order, and a gap that differs by about 1 eV).", "The relaxed crystal is itself among the listed phases, one built by analogy with a form of Cr₅Te₈."], "on_the_method": {"known_error": "On compounds with a large volume per atom in our tests, it missed measured formation enthalpies by 0.06 eV per atom and volumes by 1.7% on average. Its competing phases and elements may have used any of our builds. Put on one zero, their energies agreed within 0.13 meV per atom in nine of ten, but about one magnetic run in fifty ended in another state."}}, "run_times": {"relaxation_and_ground_state": ["The learned potential PET-OMat, first guess at the structure, which DFT may not use (13 atoms): 12 s on 4 vCPUs (AMD EPYC).", "r²SCAN+rVV10 single point, 3 runs (13 atoms): from 16 s (175 k-points, light settings) to 24 s (36 k-points, spin-polarised) on 4 vCPUs (AMD EPYC), summing to 60 s.", "r²SCAN+rVV10 single point, 16 runs (spin-polarised): from 8 s (13 atoms, 175 k-points, light settings) to 2.2 min (26 atoms, 144 k-points, light settings) on 16 vCPUs (AMD EPYC), summing to 8.6 min.", "r²SCAN+rVV10 relaxation, 3 runs (13 atoms, spin-polarised): from 20 s (150 k-points, 5 steps) to 50 s (150 k-points, 6 steps) on 16 vCPUs (AMD EPYC), summing to 99 s.", "r²SCAN+rVV10 single point with band energies (13 atoms, 384 k-points, bands at 116 k-points, spin-polarised): 41 s on 16 vCPUs (AMD EPYC).", "r²SCAN+rVV10 single point with density of states (13 atoms, 80 k-points, 640-point k-mesh for the density of states, spin-polarised): 24 s on 16 vCPUs (AMD EPYC).", "r²SCAN+rVV10+SOC single point with density of states (13 atoms, 80 k-points, 640-point k-mesh for the density of states): 69 s on 16 vCPUs (AMD EPYC).", "Together these used 3.4 vCPU-hours."]}}